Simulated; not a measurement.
{"film": "amorphous WO₃", "guest": "Fe", "charge": "+3", "method": "Plane-wave PAW DFT in our DFT code, at Γ, in fixed periodic cells with one added atom of the guest. Many starts were proposed by a learned potential, and r²SCAN found every structure here, with a cutoff of 330 eV, coarse grids and a held total spin. Energies are single points at those structures, with a free spin and the program's search for lower electronic states, in r²SCAN, r²SCAN+rVV10 and PBEsol at 570 eV, and in HSE06 and DD-PBE0 at 510 eV. (The cutoffs are smooth, and the program's warnings quote their upper ends, 10% higher.) Another method may prefer another site, spin or path than r²SCAN's. DD-PBE0 is PBE0 with 1/ε∞ of exact exchange, here 0.29. A full shell with a wide gap was tested for a magnetic state only in r²SCAN. There is no spin–orbit coupling, and no thermal or zero-point term. A cell's highest filled and lowest empty Kohn–Sham levels are given where they lie at the guest, shifted for its images, which can put them outside the gap.", "cells": "The film is modelled by 6 periodic cells, with no surface, which were chosen from 7 for a low energy and a wide gap. First the learned potential PET-MAD-S 1.6 quenched them from the melt at a median rate of about 70 K/ps, with springs to keep hot anions from pairing. r²SCAN, in an earlier build of our DFT code, then aged each by keeping whichever of over 100 local disturbances lowered it, and r²SCAN+rVV10 relaxed it to zero stress. The cells that are wide enough to use are open ones, with large voids and many terminal O. This record uses 2 of them.", "check_against_measurements": "This film and charge haven't been checked. In the method's main check, which it missed, singly charged ions' barriers in SiO₂ and As₂Se₃ were about a quarter too low. Six looser comparisons were from 56% too low to 31% too high, and four disputed or doubtful measurements were missed by factors of 2 to 9.", "known_errors": "Cells' barriers scatter by a median 21% of their mean. A missed chain leaves a barrier too high, and a missed site too low. Searched twice as hard from another seed, 11 barriers under 2.8 eV moved by a mean of 7% (37% at worst). Higher ones are usually too high: 11 moved by a mean of 12% (39% at worst), mostly downwards. The RPA, at r²SCAN's structures, differed from 113 full shells' barriers by a mean of 4%, and VASP's r²SCAN from 14 barriers by 1%. In cells four times as large, 9 barriers at charge +1 moved by a mean of 1.4%, and 3 other saddles weren't found again. Real films have rarer and deeper traps, and other defects, than a few small cells do.", "film_alone": {"atoms_in_a_cell": {"O": 81, "W": 27}, "density_g_per_cm3": 5.0, "gap_at_Γ_eV": {"r²SCAN": 2.71, "r²SCAN+rVV10": 2.71, "PBEsol": 2.35, "HSE06": 3.7, "DD-PBE0": 4.81}}, "definitions": "A cell's barrier is the highest top on the lowest chain of hops found that takes the guest from its lowest site to a site at least 10 Å away, and counts from the lowest site. The search, in r²SCAN, pulled the guest from the low sites in many directions, ran elastic bands between some of them, converged the saddles that mattered, and relaxed to both sides of each. The other methods were run only at the first site and r²SCAN's one or two highest tops, so they can miss their own highest. It's that atom's own barrier, with no field and no other defect. The charge is the whole cell's, and the barrier has no correction for its images. The film's strain energy is that of its atoms as they stand, with the guest taken away, over the untouched film. Its lasting change compares the last site with the first, each emptied and relaxed. Two of the film's atoms count as bonded up to 0.33 Å over their covalent radii's sum, unless both are Si, Ge, B or P and they share two or more N, O or C neighbours. A bond is listed as broken or made only if their distance also changes by over 0.5 Å, and a metal's contacts with metals, Si or Ge aren't listed.", "this_charge's_mean_energy_over_the_stablest_at_mid-gap_eV": {"r²SCAN": 0.0, "HSE06": 0.0}, "methods_spread_percent_of_r²SCAN's": 10, "methods_agree_on_the_cells'_order": true, "by_cell": {"cell 1": {"search": "5 paths that a learned potential proposed, 284 pulls and 13 bands met 193 sites and 33 converged saddles, in 18,159 force calls, of which the last 5,884 gained little or nothing.", "r²SCAN": {"lowest_site": {"film's_bonds_changed": {"broken": {"W–O": 11}, "made": {"W–O": 9}}, "neighbours_Å": "O 1.91, O 1.92, O 1.93, O 1.98, O 1.98", "guest's_Bader_charge_e": 1.94, "cell's_moment_μB": 5.0, "guest's_Hirshfeld_moment_μB": 4.08, "highest_filled_level": {"over_the_film's_valence_edge_eV": -0.26, "share_on_the_guest": 0.27}, "lowest_empty_level": {"over_the_film's_valence_edge_eV": 1.74, "share_on_the_guest": 0.68}, "film's_strain_energy_eV": 2.73, "atoms_within_3.6_Å_of_the_guest_xyz": "O 1.74 -0.22 -0.77; O -1.00 -1.60 0.35; O 0.28 1.88 0.36; O 0.63 -0.27 1.85; O -1.12 0.22 -1.62; W 1.96 2.42 0.06; O 1.27 -2.97 1.03; O 2.61 1.44 1.65; W -0.70 -3.24 0.94; W 2.15 0.05 2.73"}, "highest_top": {"distance_from_the_lowest_site_Å": 7.4, "film's_bonds_changed_since_then": {"broken": {"W–O": 9}, "made": {"W–O": 11}}, "neighbours_Å": "O 1.84, O 1.90, O 1.92, O 2.48", "guest's_Bader_charge_e": 1.89, "cell's_moment_μB": 5.0, "guest's_Hirshfeld_moment_μB": 4.12, "lowest_empty_level": {"over_the_film's_valence_edge_eV": 1.25, "share_on_the_guest": 0.75}, "film's_strain_energy_eV": 5.63, "atoms_within_3.6_Å_of_the_guest_xyz": "O -1.57 0.75 -0.61; O 1.05 1.09 -1.15; O -0.25 0.49 1.84; O 0.11 -2.45 -0.32; W 0.94 2.80 -1.87; W -2.58 2.07 -1.39; W -1.46 1.06 3.11"}, "hops": [{"top_eV": 1.27, "neighbours_at_the_top_Å": "O 1.90, O 1.91, O 1.95, O 2.06, O 2.19", "next_site_eV": 0.75, "neighbours_there_Å": "O 1.85, O 1.90, O 1.90, O 1.91", "guest_moves_Å": 1.0, "film's_largest_move_Å": 2.8}, {"top_eV": 1.84, "neighbours_at_the_top_Å": "O 1.83, O 1.87, O 1.87, O 2.22, O 2.57", "next_site_eV": 1.16, "neighbours_there_Å": "O 1.86, O 1.86, O 1.96, O 2.06, O 2.22", "guest_moves_Å": 3.0, "film's_largest_move_Å": 2.7, "lesser_sites_passed": 3}, {"top_eV": 3.33, "neighbours_at_the_top_Å": "O 1.82, O 1.85, O 1.93, O 2.05", "next_site_eV": 1.7, "neighbours_there_Å": "O 1.82, O 1.86, O 1.88, O 1.91", "guest_moves_Å": 4.0, "film's_largest_move_Å": 2.9, "lesser_sites_passed": 2}, {"top_eV": 2.74, "neighbours_at_the_top_Å": "O 1.85, O 1.89, O 1.92, O 1.92", "next_site_eV": 2.05, "neighbours_there_Å": "O 1.86, O 1.91, O 1.93, O 1.95, O 2.17", "guest_moves_Å": 1.0, "film's_largest_move_Å": 2.7, "lesser_sites_passed": 2}, {"top_eV": 3.63, "neighbours_at_the_top_Å": "O 1.84, O 1.90, O 1.92, O 2.48", "next_site_eV": 2.15, "neighbours_there_Å": "O 1.83, O 1.88, O 1.90, O 2.05", "guest_moves_Å": 2.3, "film's_largest_move_Å": 2.9, "lesser_sites_passed": 2}, {"top_eV": 2.67, "neighbours_at_the_top_Å": "O 1.80, O 1.86, O 1.88, O 2.40", "next_site_eV": 2.06, "neighbours_there_Å": "O 1.86, O 1.90, O 1.91, O 1.94", "guest_moves_Å": 1.9, "film's_largest_move_Å": 1.5, "lesser_sites_passed": 2}], "film's_bonds_changed_at_the_end": {"broken": {"W–O": 9}, "made": {"W–O": 11}}, "lasting_change_in_the_film_eV": 0.3}}, "cell 2": {"search": "5 paths that a learned potential proposed, 160 pulls and 5 bands met 168 sites and 27 converged saddles, in 11,264 force calls, of which the last 5,751 gained little or nothing.", "r²SCAN": {"lowest_site": {"film's_bonds_changed": {"broken": {"W–O": 10}, "made": {"W–O": 11}}, "neighbours_Å": "O 1.82, O 1.85, O 1.89, O 1.92", "guest's_Bader_charge_e": 1.9, "cell's_moment_μB": 5.0, "guest's_Hirshfeld_moment_μB": 4.05, "lowest_empty_level": {"over_the_film's_valence_edge_eV": 1.53, "share_on_the_guest": 0.74}, "film's_strain_energy_eV": 2.77, "atoms_within_3.6_Å_of_the_guest_xyz": "O 0.63 0.57 -1.61; O 0.54 1.05 1.43; O -1.86 0.29 0.04; O 1.16 -1.51 0.25; O 2.96 0.01 1.34; W 2.04 0.12 -2.69; W 2.04 1.29 2.37; O 3.06 -0.54 -1.40; W 2.95 -1.65 0.45; W -3.55 -0.18 0.24"}, "highest_top": {"distance_from_the_lowest_site_Å": 2.9, "film's_bonds_changed_since_then": {"broken": {"W–O": 4}, "made": {"W–O": 3}}, "neighbours_Å": "O 1.82, O 1.89, O 2.05, O 2.20", "guest's_Bader_charge_e": 1.87, "cell's_moment_μB": 5.0, "guest's_Hirshfeld_moment_μB": 4.1, "lowest_empty_level": {"over_the_film's_valence_edge_eV": 1.35, "share_on_the_guest": 0.81}, "film's_strain_energy_eV": 6.06, "atoms_within_3.6_Å_of_the_guest_xyz": "O -0.25 -0.63 -1.69; O 1.76 -0.66 0.10; O -1.29 -0.34 1.56; O 1.02 1.93 -0.32; W 0.10 -2.05 -2.95"}, "hops": [{"top_eV": 0.82, "top_is": "the highest point of a pull or a band, as no saddle converged", "neighbours_at_the_top_Å": "O 1.76, O 1.81, O 1.85", "next_site_eV": 0.19, "neighbours_there_Å": "O 1.83, O 1.86, O 1.97, O 1.98", "guest_moves_Å": 1.7, "film's_largest_move_Å": 2.5}, {"top_eV": 1.71, "top_is": "the highest point of a pull or a band, as no saddle converged", "neighbours_at_the_top_Å": "O 1.83, O 1.86, O 1.96, O 1.97", "next_site_eV": 1.17, "neighbours_there_Å": "O 1.83, O 1.87, O 1.96, O 1.97", "guest_moves_Å": 0.2, "film's_largest_move_Å": 2.9}, {"top_eV": 2.68, "neighbours_at_the_top_Å": "O 1.75, O 1.89, O 1.91, O 2.57", "next_site_eV": 1.81, "neighbours_there_Å": "O 1.85, O 1.86, O 1.95, O 1.98", "guest_moves_Å": 2.3, "film's_largest_move_Å": 1.9, "lesser_sites_passed": 1}, {"top_is": "the highest point of a pull or a band, as no saddle converged", "neighbours_at_the_top_Å": "O 1.82, O 1.89, O 2.05, O 2.20", "next_site_eV": 2.01, "neighbours_there_Å": "O 1.76, O 1.95, O 2.01, O 2.12, O 2.17", "guest_moves_Å": 2.9, "film's_largest_move_Å": 2.1, "lesser_sites_passed": 1}, {"top_eV": 2.58, "neighbours_at_the_top_Å": "O 1.75, O 1.93, O 1.93, O 2.18", "next_site_eV": 0.55, "neighbours_there_Å": "O 1.85, O 1.92, O 1.96, O 1.97, O 2.21", "guest_moves_Å": 4.5, "film's_largest_move_Å": 1.7, "lesser_sites_passed": 4}, {"top_eV": 1.64, "top_is": "the highest point of a pull or a band, as no saddle converged", "neighbours_at_the_top_Å": "O 1.82, O 1.93, O 2.04, O 2.08", "next_site_eV": 1.23, "neighbours_there_Å": "O 1.85, O 1.85, O 1.93, O 1.98", "guest_moves_Å": 1.5, "film's_largest_move_Å": 0.7}], "film's_bonds_changed_at_the_end": {"broken": {"W–O": 4}, "made": {"W–O": 7}}, "lasting_change_in_the_film_eV": -0.14}}}, "doubts": ["Some of these results are doubtful; see the notes after them."], "notes_on_the_results": {"doubts": ["In cell 1 the guest leaves the film damaged, so a lower way probably exists, which may be a collective one.", "The highest top in cell 2 is the highest point of a pull or a band, as no saddle converged, so it's rough, and more often too high than too low.", "In cell 2 the guest leaves the film damaged, so a lower way probably exists, which may be a collective one."]}, "run_times": ["further relaxations at one charge, in r²SCAN at the searches' cutoff, in our DFT code, 2 runs (109 atoms): 307 to 348 s each on one H100.", "a stretch of the search for hops, in r²SCAN at the searches' cutoff, in our DFT code, 4 runs (109 atoms): 750 to 3,147 s each on one H100.", "searches for saddles and their ends with a learned potential, and not DFT, 4 runs (109 atoms): 631 to 766 s each on one shared H100.", "saddles from proposed paths, in r²SCAN at the searches' cutoff, in our DFT code, 2 runs (109 atoms): 172 to 378 s each on one H100.", "single points in r²SCAN, with the search for lower states, in our DFT code, 8 runs (108 to 109 atoms): 358 to 1,571 s each on 8 vCPUs (AMD EPYC 9755).", "single points in r²SCAN, then r²SCAN+rVV10, then PBEsol, with the search for lower states, in our DFT code, 4 runs (109 atoms): 503 to 600 s each on 8 vCPUs (AMD EPYC 9755).", "single points in HSE06, then DD-PBE0, with the search for lower states, in our DFT code, 4 runs (109 atoms): 36 to 50 s each on one H100.", "relaxations of the film with the guest taken out, in r²SCAN at the searches' cutoff, in our DFT code, 2 runs (108 atoms): 796 to 918 s each on 4 vCPUs (AMD EPYC 9755).", "bands that could complete a lower chain, in r²SCAN at the searches' cutoff, in our DFT code (109 atoms): 59 s on one H100."]}